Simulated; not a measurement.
{"material": "amorphous SiO₂/largely crystalline HfO₂ with an oxide layer of 75% Mo and 25% V", "family": "dipole layers between amorphous silica and largely crystalline hafnia", "design": {"dopant": "V", "codopant": "Mo", "share": 75}, "added_cations_1e14_per_cm2": {"Mo": 5.44, "V": 1.81}, "method": "Learned potentials made this structure. NEP89 quenched the two films, and PET-MAD relaxed them, and then, with every mass set to 25 u, melted the middle of the stack at 5000 K, held it at 3200 K for 4.5 ps, cooled it to 1400 K in 9 ps and then to 100 K, and relaxed it. r²SCAN at 500 eV (PAW, Γ point, dipole correction) then relaxed it for up to 12 steps, towards 0.12 eV/Å. Atoms tagged 0 stayed where the potentials put them, and those tagged 2 moved as one body. The undoped stacks' and crystalline oxides' values were calculated beforehand in the DFT code, with the same PAW files. A threshold shift is the vacuum step of a blank, which is the same stack with a layer of HfO₂, less this stack's.", "check_against_measurements": "This method missed its check: for six elements, differences between mean shifts were 0.32 V off, where 0.25 was allowed and predicting no change gives 0.44. That supports a large change's direction, and not its size. The other quantities are unchecked. No measured shift was compared for Mo. No measured shift was compared for V.", "limits": "There is no silicon channel, gate metal or fixed charge, and the layer was put at the interface by hand. The potentials have no explicit long-range electrostatics. PET-MAD's energies favour large dipoles more than r²SCAN's do, so it probably exaggerates differences between layers. The slab's free faces can set its gap. The melt's height is fixed by an assumed volume for each oxide, which the added thickness mostly repeats.", "note": "This is one small glass. Its step scatters from glass to glass by 0.6 to 1.2 V, depending on the layer, so only the mean of many is a prediction. A state's shares are as the DFT code divides it among the atoms, and another division would give other shares.", "zero_of_the_shifts": "The blank only adds HfO₂ to HfO₂, which should shift nothing, yet its vacuum step lies 0.26 ± 0.05 V from that of the stack with no layer, for an unknown cause. So the zero of these shifts is unsure by about that much, and those from the blank were mostly more negative than the measured ones. This layer's mean shift is negative from the blank and positive from the stack with no layer, so the calculation doesn't show which way it moves a threshold.", "threshold_shift_of_all_cells_V": {"mean": -0.216, "standard_error": 0.086, "cells": 121, "mean_from_the_stack_with_no_layer": 0.033}, "r2SCAN": {"vacuum_step_hafnia_less_silica_eV": -0.574, "slab_gap_eV": 1.799, "highest_filled_state_shares": {"O": 0.95, "Si": 0.0, "Hf": 0.05, "Mo": 0.0, "V": 0.0}, "lowest_empty_state_shares": {"O": 0.24, "Si": 0.0, "Hf": 0.03, "Mo": 0.01, "V": 0.72}, "threshold_shift_V": -1.256, "largest_force_left_eV_per_angstrom": 0.114, "dopants": {"Mo": {"effective_coordination_number": 3.93, "oxygen_bond_angstrom": 1.782, "share_of_its_oxygens_on_Si": 0.25, "share_of_its_oxygens_on_Hf": 0.46}, "V": {"effective_coordination_number": 4.33, "oxygen_bond_angstrom": 1.745, "share_of_its_oxygens_on_Si": 0.0, "share_of_its_oxygens_on_Hf": 1.0}}, "Si_O_Si_bridges": 45, "oxygens_on_one_Si": 7, "O_O_bonds": 0}, "structure_from_the_learned_potentials": {"cell_angstrom": [10.5, 10.5, 31.0], "elements": "O O Si O O Si O O O O Si Si O Si O O Si Si Si O Si O O O Si Si O O O O Si Si O O O O Si O O O O O Si O Si Si O Si O O O O Si O O O O O O O O Si O Si Si Si O O Si O O O O O Hf O O O O O O Hf Hf Hf Hf O Hf Hf O O O O O O O Hf O Hf O O O O O O Hf O Hf Hf O O Hf O Hf O O O O O Hf Hf Hf O O Hf O O O Hf O O O Hf Hf O O Hf O O O O Hf Hf O O O O O O Mo O O O Mo O Mo O O O O O O O O O O Mo V Mo O O Mo V O O O", "tags": "1001110011011110011100101001010001101000000101000011000101100111111101012112212121111221111122222121122112221122212211111111222211122122121122221111111111111111111111111111111", "positions_angstrom": [[9.373, 6.657, 11.236], [4.109, 6.675, 7.569], [1.584, 4.051, 8.093], [9.341, 9.337, 11.898], [6.917, 5.681, 11.342], [1.768, 3.9, 11.196], [2.352, 7.379, 5.816], [8.678, 5.124, 7.71], [4.343, 1.155, 10.466], [8.824, 3.457, 9.8], [1.629, 8.667, 6.537], [8.358, 5.661, 12.048], [0.885, 7.583, 15.906], [1.877, 9.087, 9.616], [7.039, 10.462, 12.537], [1.655, 8.47, 8.163], [7.398, 9.168, 8.626], [3.976, 8.567, 13.61], [8.23, 10.428, 11.466], [3.065, 3.07, 11.695], [3.836, 0.393, 6.394], [2.869, 3.189, 7.625], [1.134, 1.85, 18.289], [0.127, 3.354, 7.928], [3.243, 6.0, 12.368], [7.943, 5.652, 6.346], [7.91, 9.407, 5.526], [0.902, 8.32, 10.63], [6.96, 10.434, 7.706], [2.451, 9.389, 14.22], [5.672, 6.67, 7.989], [6.789, 10.482, 6.085], [5.194, 10.15, 5.844], [3.516, 9.146, 9.863], [8.137, 5.078, 17.158], [5.534, 3.272, 6.751], [10.198, 7.996, 11.649], [0.074, 8.82, 6.049], [6.182, 8.06, 8.685], [6.534, 6.389, 6.658], [7.602, 4.289, 5.473], [2.514, 9.981, 6.142], [3.943, 3.288, 6.395], [4.507, 9.945, 12.961], [9.007, 8.393, 6.252], [5.698, 0.489, 13.271], [3.984, 0.674, 8.0], [2.973, 6.073, 6.563], [8.116, 2.613, 7.376], [3.692, 1.853, 5.641], [0.461, 2.991, 11.433], [1.838, 4.309, 9.655], [9.042, 3.619, 8.224], [3.614, 4.779, 5.741], [7.008, 1.477, 5.44], [4.307, 5.769, 11.163], [8.846, 6.849, 5.699], [1.813, 5.326, 11.985], [8.815, 4.121, 12.244], [8.65, 8.45, 7.85], [5.913, 5.393, 8.957], [3.489, 0.262, 9.472], [8.852, 1.43, 11.425], [9.359, 2.953, 11.242], [4.522, 2.448, 11.397], [5.649, 5.104, 10.534], [8.182, 6.362, 13.525], [5.502, 3.506, 10.675], [7.038, 2.917, 6.21], [7.711, 9.833, 10.05], [1.665, 5.462, 7.315], [5.255, 1.957, 12.74], [0.484, 5.979, 25.553], [4.46, 3.329, 15.885], [2.576, 0.61, 21.499], [8.124, 7.72, 23.544], [5.403, 0.725, 23.74], [3.405, 0.684, 19.611], [8.168, 2.469, 25.499], [1.583, 9.252, 21.274], [0.478, 2.479, 25.558], [2.827, 7.601, 21.444], [10.467, 9.641, 20.112], [0.443, 5.821, 20.518], [5.53, 6.368, 20.21], [0.476, 9.482, 25.56], [6.876, 4.22, 25.126], [8.156, 7.598, 21.462], [9.213, 9.461, 21.855], [4.065, 9.592, 21.914], [9.261, 5.786, 21.806], [4.377, 8.13, 20.059], [8.124, 4.218, 23.541], [8.168, 9.466, 25.505], [5.403, 4.225, 23.736], [1.626, 7.73, 25.131], [0.153, 0.727, 23.742], [5.391, 1.589, 16.45], [2.874, 7.736, 23.544], [3.89, 2.211, 21.734], [4.243, 6.185, 21.761], [8.124, 0.717, 23.546], [5.403, 7.728, 23.738], [9.15, 2.455, 21.76], [5.076, 2.442, 20.153], [0.151, 7.73, 23.744], [4.288, 2.476, 24.025], [6.874, 7.721, 25.129], [8.355, 3.566, 19.518], [3.395, 8.603, 17.528], [1.624, 0.73, 25.134], [8.173, 5.964, 25.499], [9.539, 2.474, 24.028], [5.707, 9.998, 17.316], [5.727, 2.473, 25.553], [2.919, 9.481, 25.504], [3.653, 3.048, 18.668], [0.802, 9.068, 18.414], [7.646, 4.234, 21.379], [1.739, 7.469, 17.814], [10.132, 2.381, 19.712], [9.306, 2.366, 17.527], [6.332, 2.248, 18.242], [7.842, 0.788, 21.471], [2.875, 4.228, 23.54], [2.924, 5.98, 25.494], [2.922, 2.483, 25.502], [9.541, 5.974, 24.027], [1.454, 6.278, 22.03], [6.759, 6.091, 21.814], [1.805, 3.843, 15.286], [9.537, 9.477, 24.031], [6.873, 0.72, 25.131], [6.728, 8.179, 20.099], [5.731, 5.974, 25.55], [4.291, 5.977, 24.022], [0.663, 3.94, 20.199], [0.153, 4.225, 23.742], [6.664, 9.489, 22.082], [6.627, 2.454, 21.559], [1.629, 4.228, 25.129], [4.287, 9.477, 24.029], [5.726, 9.473, 25.557], [2.874, 0.734, 23.547], [5.594, 7.072, 17.879], [3.069, 7.568, 12.682], [5.519, 7.646, 13.127], [7.733, 6.057, 19.59], [8.805, 6.499, 18.201], [5.902, 0.618, 14.85], [5.75, 4.343, 20.111], [6.848, 8.136, 15.599], [7.834, 3.244, 17.558], [3.47, 1.037, 16.822], [3.281, 4.619, 15.465], [8.951, 0.55, 19.783], [0.802, 1.048, 20.756], [9.673, 7.642, 20.023], [5.912, 5.591, 15.118], [8.51, 7.958, 17.442], [6.011, 0.445, 20.157], [10.256, 9.965, 14.864], [2.114, 6.766, 19.635], [2.988, 5.86, 16.702], [4.337, 8.113, 15.172], [6.61, 6.935, 14.356], [2.788, 1.646, 18.274], [5.048, 8.423, 16.901], [7.133, 2.853, 15.988], [3.683, 5.283, 13.768], [0.832, 8.715, 14.55], [5.559, 9.408, 20.781], [0.305, 7.683, 13.129], [0.07, 6.064, 18.202], [1.819, 0.255, 9.582]]}, "structure_after_r2SCAN": {"cell_angstrom": [10.5, 10.5, 31.0], "elements": "O O Si O O Si O O O O Si Si O Si O O Si Si Si O Si O O O Si Si O O O O Si Si O O O O Si O O O O O Si O Si Si O Si O O O O Si O O O O O O O O Si O Si Si Si O O Si O O O O O Hf O O O O O O Hf Hf Hf Hf O Hf Hf O O O O O O O Hf O Hf O O O O O O Hf O Hf Hf O O Hf O Hf O O O O O Hf Hf Hf O O Hf O O O Hf O O O Hf Hf O O Hf O O O O Hf Hf O O O O O O Mo O O O Mo O Mo O O O O O O O O O O Mo V Mo O O Mo V O O O", "tags": "1001110011011110011100101001010001101000000101000011000101100111111101012112212121111221111122222121122112221122212211111111222211122122121122221111111111111111111111111111111", "positions_angstrom": [[9.587, 6.601, 11.429], [4.109, 6.675, 7.569], [1.584, 4.051, 8.093], [9.469, 9.291, 11.888], [7.13, 5.612, 11.244], [1.896, 3.835, 11.174], [2.352, 7.379, 5.816], [8.678, 5.124, 7.71], [4.561, 1.012, 10.439], [8.873, 3.441, 9.805], [1.629, 8.667, 6.537], [8.492, 5.582, 12.094], [1.333, 7.419, 16.154], [1.972, 9.018, 9.638], [7.194, 10.439, 12.558], [1.655, 8.47, 8.163], [7.398, 9.168, 8.626], [4.302, 8.39, 13.779], [8.348, 10.374, 11.454], [3.186, 2.922, 11.517], [3.836, 0.393, 6.394], [2.869, 3.189, 7.625], [1.783, 1.679, 18.637], [0.127, 3.354, 7.928], [3.482, 5.79, 12.55], [7.943, 5.652, 6.346], [7.91, 9.407, 5.526], [1.076, 8.24, 10.721], [6.96, 10.434, 7.706], [2.893, 9.202, 14.548], [5.672, 6.67, 7.989], [6.789, 10.482, 6.085], [5.194, 10.15, 5.844], [3.624, 9.045, 9.787], [8.78, 4.725, 17.474], [5.534, 3.272, 6.751], [10.39, 7.971, 11.796], [0.074, 8.82, 6.049], [6.182, 8.06, 8.685], [6.534, 6.389, 6.658], [7.602, 4.289, 5.473], [2.514, 9.981, 6.142], [3.943, 3.288, 6.395], [4.728, 9.779, 13.051], [9.007, 8.393, 6.252], [5.846, 0.414, 13.318], [3.984, 0.674, 8.0], [2.973, 6.073, 6.563], [8.116, 2.613, 7.376], [3.692, 1.853, 5.641], [0.568, 2.946, 11.393], [1.857, 4.35, 9.655], [9.042, 3.619, 8.224], [3.614, 4.779, 5.741], [7.008, 1.477, 5.44], [4.492, 5.673, 11.281], [8.846, 6.849, 5.699], [2.041, 5.164, 12.108], [8.935, 4.033, 12.27], [8.65, 8.45, 7.85], [5.913, 5.393, 8.957], [3.602, 0.178, 9.482], [8.978, 1.371, 11.37], [9.464, 2.903, 11.219], [4.676, 2.334, 11.354], [5.793, 5.04, 10.543], [8.227, 6.186, 13.59], [5.663, 3.429, 10.68], [7.038, 2.917, 6.21], [7.773, 9.792, 10.053], [1.665, 5.462, 7.315], [5.322, 1.845, 12.744], [1.149, 5.684, 25.913], [5.114, 3.222, 16.182], [3.253, 0.342, 21.854], [8.789, 7.425, 23.904], [6.069, 0.43, 24.099], [4.093, 0.496, 19.954], [8.834, 2.174, 25.858], [2.263, 8.99, 21.62], [1.144, 2.184, 25.918], [3.486, 7.327, 21.769], [11.128, 9.367, 20.48], [1.08, 5.611, 20.813], [6.201, 6.06, 20.607], [1.142, 9.187, 25.919], [7.541, 3.925, 25.486], [8.823, 7.322, 21.828], [9.89, 9.168, 22.22], [4.745, 9.309, 22.253], [9.93, 5.521, 22.152], [5.047, 7.843, 20.376], [8.789, 3.923, 23.9], [8.834, 9.17, 25.864], [6.068, 3.93, 24.096], [2.291, 7.435, 25.49], [0.819, 0.432, 24.102], [5.994, 1.425, 16.642], [3.539, 7.441, 23.903], [4.572, 1.925, 22.112], [4.906, 5.914, 22.116], [8.789, 0.422, 23.906], [6.068, 7.433, 24.098], [9.804, 2.169, 22.112], [5.729, 2.157, 20.512], [0.817, 7.435, 24.103], [4.953, 2.18, 24.385], [7.54, 7.425, 25.489], [8.944, 3.217, 19.848], [3.967, 8.449, 17.669], [2.289, 0.435, 25.493], [8.838, 5.669, 25.859], [10.204, 2.179, 24.387], [6.323, 9.894, 17.47], [6.392, 2.178, 25.913], [3.585, 9.186, 25.863], [4.259, 2.912, 19.133], [1.414, 8.868, 18.727], [8.315, 3.928, 21.746], [2.312, 7.294, 18.058], [10.772, 2.098, 20.049], [9.923, 1.976, 17.91], [6.888, 2.03, 18.545], [8.494, 0.497, 21.844], [3.54, 3.933, 23.9], [3.59, 5.685, 25.854], [3.587, 2.188, 25.862], [10.206, 5.679, 24.387], [2.129, 5.997, 22.315], [7.44, 5.804, 22.172], [2.454, 3.559, 15.654], [10.202, 9.182, 24.39], [7.538, 0.425, 25.49], [7.4, 7.867, 20.45], [6.396, 5.678, 25.91], [4.957, 5.682, 24.381], [1.203, 3.727, 20.479], [0.818, 3.93, 24.102], [7.331, 9.18, 22.435], [7.285, 2.151, 21.912], [2.294, 3.932, 25.488], [4.952, 9.182, 24.388], [6.391, 9.178, 25.916], [3.54, 0.439, 23.906], [6.223, 7.03, 18.072], [3.289, 7.33, 13.011], [5.763, 7.493, 13.162], [8.391, 5.726, 19.897], [9.411, 6.183, 18.484], [6.113, 0.584, 14.887], [6.424, 4.058, 20.503], [7.344, 8.002, 15.733], [8.472, 2.893, 17.904], [4.094, 0.967, 17.177], [3.883, 4.439, 15.673], [9.608, 0.257, 20.168], [1.485, 0.788, 21.086], [10.306, 7.38, 20.339], [6.096, 5.537, 15.366], [9.04, 7.627, 17.728], [6.681, 0.131, 20.49], [10.782, 9.868, 15.262], [2.716, 6.616, 19.896], [3.552, 5.723, 16.855], [4.93, 7.956, 15.29], [6.772, 6.862, 14.527], [3.44, 1.511, 18.658], [5.641, 8.314, 17.087], [7.825, 2.457, 16.301], [4.013, 4.967, 13.854], [1.24, 8.575, 14.811], [6.224, 9.1, 21.125], [0.518, 7.79, 13.291], [0.693, 5.846, 18.452], [1.942, 0.186, 9.684]]}, "run_times": ["melt and quench of 2 cells with the learned potential PET-MAD, 64 runs (175 atoms): 3,344 to 6,126 s each on 4 vCPUs (AMD EPYC, Intel Xeon).", "r²SCAN relaxation, 128 runs (175 atoms): 108 to 1,922 s each on 16 vCPUs (AMD EPYC, Intel Xeon).", "HSE06 single point, 3 runs (175 atoms): 608 to 1,364 s each on 16 vCPUs (AMD EPYC, Intel Xeon)."]}